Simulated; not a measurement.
{"formula": "In8GaSn2", "space_group": "Immm", "property": "Mössbauer parameters", "of": {"nucleus": "119Sn"}, "method": {"name": "r²SCAN", "program": "dft", "known_error": "In our tests its isomer shifts missed 27 measured ones by 0.12 mm/s on average, and its splittings were typically a quarter off, and too large for tin(II)."}, "notes": ["The parameters are for atoms at rest. Velocities are for the γ ray of 23.87 keV. The splitting has the sign of eQVzz, for the excited level's tabulated quadrupole moment Q of −132 mb (Stone, IAEA, INDC(NDS)-0833, 2021).", "The isomer shift is against CaSnO₃ or SnO₂, from the density at the nucleus by a straight line that is fitted to the measured shifts of 27 sites. How well it ranks similar crystals hasn't been tested.", "Spin–orbit coupling is left out, which can move the gradients at and beside In and Sn. In our tests it moved some heavy elements' by next to nothing, and Bi's in Bi₂Se₃ by over half.", "Where the asymmetry is near 1, the signs and Vzz's axis say little.", "The remaining notes are on the crystal's structure and ground state.", "r²SCAN puts grey tin, the reference for Sn, about 0.1 eV per atom too far below white tin, the metal (against the real difference in Mehl et al., arXiv:2010.07168). So a metal's formation energy can be about 0.1 eV too high for each Sn atom, as our fit to measured intermetallics also finds, with a wide scatter. That changes its energy above the hull only where elemental Sn is a competing phase."], "values": {"sites": {"Sn": {"isomer_shift_mm_per_s": 2.65, "quadrupole_splitting_mm_per_s": -0.25, "Vzz_1e21_V_per_m2": 2.67, "asymmetry": 0.94, "Vzz_axis": "along a"}}}, "structure": {"cell": {"a": 4.932, "b": 8.971, "c": 13.251}, "sites": [["In", "4g", 0, 0.2786, 0], ["In", "4i", 0, 0, 0.1514], ["In", "8l", 0, 0.2364, 0.3466], ["Ga", "2b", 0, 0.5, 0.5], ["Sn", "4j", 0.5, 0, 0.317]], "relaxed_in": "r²SCAN", "starting_structure": "a calculated one from the Alexandria database"}, "ground_state": {"method": "r²SCAN", "program": "dft", "energy_above_hull_meV_per_atom": 66, "magnetic_order": "none"}, "notes_on_the_results": {"notes": ["At Sn, a coarser mesh of k-points changes the quadrupole splitting by 0.02 mm/s.", "By Löwdin's projections, Sn's valence shell holds 1.50 s and 2.40 p electrons, of which the p orbital along the axis of Vzz holds 0.79 electrons, and the two across it 0.81 each on average. These counts move charge from anions to cations, so they compare only between sites with like neighbours, and to about 0.03 electron. In our tests an imbalance of under 0.2 electron followed the gradient poorly. In a few test crystals an s electron was worth about +3.6 mm/s of shift, and a p electron −0.4."]}, "run_times": {"this_property": ["r²SCAN single point with electric field gradients (11 atoms, 675 k-points): 16 s on 16 vCPUs (AMD EPYC).", "r²SCAN single point with electric field gradients (11 atoms, 324 k-points): 30 s on 4 vCPUs (Intel Xeon).", "r²SCAN single point (11 atoms, 324 k-points): 44 s on 4 vCPUs (Intel Xeon).", "Together these used 9.2 vCPU-minutes."]}}